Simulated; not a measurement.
{"formula": "Tl2PdCl4", "space_group": "P4/mmm", "property": "phonon spectrum", "method": {"name": "harmonic phonons by finite displacements in r²SCAN+rVV10", "program": "The DFT code for the forces and phonopy 4.13 for the interpolation, with our own scripts for the force constants and sums", "known_error": "In our tests of r²SCAN on insulators without moments, the highest optical frequency at Γ, without any longitudinal shift, was typically 1.3% from the measured one (91 crystals) and the entropy at 298 K 1.2% (62), with nine in ten within about 6 and 4%, but one soft polar mode was 30% too low."}, "notes": ["The force constants are from frozen waves at 7 distinct wavevectors, on a superlattice that is at least 16 Å across.", "The LO–TO splitting is from Born charges and ε∞ found by perturbation theory with r²SCAN.", "The optical frequencies at Γ are without the shift of the longitudinal modes.", "The sums over the modes are given whether or not the crystal survives to each temperature, and leave out anharmonicity and thermal expansion.", "An instability between the calculated wavevectors could be missed, as could a weak one to a uniform strain.", "The Debye temperature is that of a Debye spectrum with the same mean frequency, and can lie far from the usual one, which rests on the sound waves.", "The dispersion's lines are in the reciprocal axes of the conventional cell, and run from Γ up to the wave that doubles the primitive cell. A point with * is interpolated, which is least sure for the lowest branches, and can make a real mode imaginary. At ζ = 0 the longitudinal modes have their shift for that direction.", "The vibrations are calculated without spin–orbit coupling, which can shift them with such heavy atoms."], "caution": "The crystal's structure or ground state is in some doubt; see the notes after the results.", "values": {"has_imaginary_modes": false, "highest_frequency_cm-1": 327, "optical_frequencies_at_gamma_cm-1": [39, 51, 51, 58, 58, 58, 95, 95, 112, 114, 148, 175, 175, 206, 264, 298, 317, 317], "highest_longitudinal_frequency_at_gamma_cm-1": 326, "frequencies_at_zone_boundary_cm-1": {"M": [13, 29, 29, 35, 54, 62, 66, 70, 70, 80, 80, 101, 119, 157, 172, 193, 193, 270, 293, 319, 319], "A": [17, 31, 35, 39, 46, 46, 60, 65, 65, 112, 121, 121, 123, 149, 176, 176, 189, 271, 292, 313, 313], "Z": [23, 23, 38, 38, 48, 51, 51, 74, 74, 85, 85, 105, 133, 170, 172, 189, 189, 263, 296, 317, 317], "X": [28, 29, 30, 37, 38, 58, 59, 61, 75, 84, 91, 108, 116, 152, 179, 191, 201, 267, 296, 312, 327], "R": [34, 34, 35, 36, 47, 49, 61, 66, 67, 98, 110, 114, 123, 161, 181, 183, 184, 267, 294, 311, 320]}, "dispersion_cm-1": {"(ζ, 0, 0)": {"ζ = 0": [0, 0, 0, 39, 51, 51, 58, 59, 83, 95, 95, 112, 114, 148, 175, 183, 206, 264, 297, 317, 326], "ζ = 1/8*": [8, 8, 15, 38, 50, 51, 59, 59, 82, 93, 94, 111, 114, 148, 175, 184, 205, 264, 297, 316, 327], "ζ = 1/4*": [15, 16, 27, 37, 46, 53, 59, 59, 80, 90, 93, 110, 115, 150, 177, 187, 204, 266, 297, 314, 327], "ζ = 3/8*": [23, 23, 34, 35, 41, 56, 59, 60, 77, 86, 92, 108, 116, 152, 178, 189, 202, 267, 296, 313, 327], "ζ = 1/2": [28, 29, 30, 37, 38, 58, 59, 61, 75, 84, 91, 108, 116, 152, 179, 191, 201, 267, 296, 312, 327]}, "(ζ, ζ, 0)": {"ζ = 0": [0, 0, 0, 39, 51, 51, 58, 59, 83, 95, 95, 112, 114, 148, 175, 183, 206, 264, 297, 317, 326], "ζ = 1/8*": [11, 14, 18, 38, 49, 52, 59, 59, 82, 92, 93, 111, 115, 149, 176, 185, 204, 265, 297, 317, 325], "ζ = 1/4*": [21, 21, 35, 36, 42, 55, 60, 61, 78, 86, 89, 107, 116, 152, 176, 189, 200, 268, 296, 318, 322], "ζ = 3/8*": [18, 27, 31, 37, 50, 59, 62, 67, 74, 82, 83, 103, 118, 155, 174, 192, 195, 269, 294, 318, 320], "ζ = 1/2": [13, 29, 29, 35, 54, 62, 66, 70, 70, 80, 80, 101, 119, 157, 172, 193, 193, 270, 293, 319, 319]}, "(0, 0, ζ)": {"ζ = 0": [0, 0, 0, 39, 51, 51, 59, 59, 90, 95, 95, 112, 114, 173, 175, 175, 206, 264, 297, 317, 317], "ζ = 1/8*": [13, 13, 23, 41, 48, 48, 57, 57, 89, 93, 93, 111, 117, 172, 176, 176, 201, 264, 297, 317, 317], "ζ = 1/4*": [26, 26, 40, 40, 44, 45, 55, 55, 86, 89, 89, 110, 125, 172, 181, 181, 188, 264, 296, 317, 317], "ζ = 3/8*": [28, 28, 35, 35, 47, 52, 52, 62, 81, 86, 86, 107, 131, 172, 175, 187, 187, 264, 296, 317, 317], "ζ = 1/2": [23, 23, 38, 38, 48, 51, 51, 74, 74, 85, 85, 105, 133, 170, 172, 189, 189, 263, 296, 317, 317]}}, "density_of_states": {"bin_width_cm-1": 20, "percent_of_modes": [1, 17, 14, 10, 7, 10, 3, 3, 5, 10, 0, 0, 0, 5, 5, 8, 2]}, "mean_frequency_cm-1": 131, "mean_frequency_by_element_cm-1": {"Tl": 44, "Pd": 149, "Cl": 170}, "debye_temperature_of_the_mean_frequency_K": 251, "widest_gap_cm-1": 57, "branch_groups": [{"branches": 13, "range_cm-1": [0, 133], "kinetic_energy_percent": {"Tl": 46, "Cl": 41, "Pd": 13}}, {"branches": 4, "range_cm-1": [148, 206], "kinetic_energy_percent": {"Cl": 89, "Pd": 10}}, {"branches": 1, "range_cm-1": [263, 271], "kinetic_energy_percent": {"Cl": 100}}, {"branches": 1, "range_cm-1": [292, 297], "kinetic_energy_percent": {"Cl": 100}}, {"branches": 2, "range_cm-1": [311, 327], "kinetic_energy_percent": {"Cl": 56, "Pd": 44}}], "zero_point_energy_meV_per_atom": 24.3, "vibrational_free_energy_meV_per_atom": {"50 K": 22, "100 K": 14, "200 K": -16, "298 K": -57, "600 K": -225, "1000 K": -509}, "vibrational_entropy_J_per_K_mol_atoms": {"50 K": 10.4, "100 K": 21.0, "200 K": 35.3, "298 K": 44.5, "600 K": 61.5, "1000 K": 74.2}, "isochoric_heat_capacity_J_per_K_mol_atoms": {"50 K": 12.3, "100 K": 18.2, "200 K": 22.5, "298 K": 23.8, "600 K": 24.6, "1000 K": 24.8}, "isochoric_specific_heat_at_298_K_J_per_g_K": 0.253, "mean_on_site_force_constant_N_per_m": {"Tl": 27, "Pd": 223, "Cl": 76}, "rms_displacement_along_one_axis_at_298_K_Å": {"Tl": 0.173, "Pd": 0.139, "Cl": 0.162}, "rms_displacement_along_one_axis_at_0_K_Å": {"Tl": 0.047, "Pd": 0.045, "Cl": 0.063}, "rms_displacement_by_axis_at_298_K_Å": {"Tl": {"c": 0.161, "perpendicular to c": 0.179}, "Pd": {"c": 0.15, "perpendicular to c": 0.134}, "Cl": {"c": 0.188, "perpendicular to c": 0.146}}}, "measured": ["Measured: highest zone-centre phonon 325.5 cm⁻¹ (powder, far-infrared absorption)."], "structure": {"cell": {"a": 7.081, "c": 4.136}, "sites": [["Tl", "2e", 0, 0.5, 0.5], ["Pd", "1a", 0, 0, 0], ["Cl", "4j", 0.2312, 0.2312, 0]], "relaxed_in": "r²SCAN+rVV10", "starting_structure": "a measured one from the Crystallography Open Database"}, "ground_state": {"method": "r²SCAN+rVV10", "program": "dft", "energy_above_hull_meV_per_atom": 11, "magnetic_order": "none"}, "notes_on_the_results": {"notes": ["The zone's boundary is listed only where a wave doubles the cell. The softest mode there has 88% of its kinetic energy on Tl and 12% on Cl, and moves the atoms mostly perpendicular to c. Tl moves furthest.", "The remaining notes are on the crystal's structure and ground state.", "Its volume ends 6% smaller than in the measured structure from which it began, which is beyond the usual error.", "In our tests on compounds of Rh, Ir, Pd, Pt or Au with oxygen or a halogen, so narrow a gap in r²SCAN+rVV10 was typically 45 to 65% narrower than HSE06's, which may itself be too wide."]}, "run_times": {"this_property": ["r²SCAN+rVV10 single point (7 atoms, 256 k-points): 15 s on 4 vCPUs (AMD EPYC).", "r²SCAN+rVV10 single point, 27 runs: from 10 s (7 atoms, 256 k-points) to 63 s (28 atoms, 64 k-points) on 16 vCPUs (AMD EPYC), summing to 11 min.", "r²SCAN DFPT permittivity and Born charges with their ground state (7 atoms, 72 k-points, further k-points of its own for the field's response): 21 s on 4 vCPUs (AMD EPYC).", "phonopy, phonon spectrum and thermal properties from given force constants (7 atoms): 2 s on 4 vCPUs (AMD EPYC).", "phonopy, phonon density of states from given force constants (7 atoms): 2 s on 4 vCPUs (AMD EPYC).", "phonopy, phonon dispersion from given force constants (7 atoms): 2 s on 4 vCPUs (AMD EPYC).", "Together these used 3.0 vCPU-hours."]}}